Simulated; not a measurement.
{"formula": "BaCu2Te2", "space_group": "Fddd", "property": "band gap", "method": {"name": "HSE06, without phonons or spin–orbit coupling, but for the values that name the coupling", "program": "dft", "known_error": "In our tests on 80 compounds of Cu or Ag, HSE06 missed the measured gap by 0.35 eV on average, and was usually too narrow."}, "notes": ["The change that spin–orbit coupling makes to the gap is from HSE06 made self-consistent with it."], "caution": "The crystal's structure or ground state is in some doubt; see the notes after the results.", "values": {"band_gap_eV": 1.39, "gap_type": "direct", "valence_top_at": "Γ", "conduction_bottom_at": "Γ", "least_direct_gap_eV": 1.39, "band_gap_with_spin_orbit_eV": 1.25, "least_direct_gap_with_spin_orbit_eV": 1.25}, "structure": {"origin_choice": 2, "cell": {"a": 8.421, "b": 11.097, "c": 11.484}, "sites": [["Ba", "8a", 0.125, 0.125, 0.125], ["Cu", "16f", 0.125, 0.5107, 0.125], ["Te", "16g", 0.125, 0.125, 0.4227]], "relaxed_in": "r²SCAN+rVV10", "starting_structure": "a calculated one from the Alexandria database"}, "ground_state": {"method": "r²SCAN+rVV10", "program": "dft", "energy_above_hull_meV_per_atom": 93, "band_gap_eV": 0.95, "band_gap_with_spin_orbit_eV": 0.84, "magnetic_order": "none"}, "notes_on_the_results": {"notes": ["The remaining notes are on the crystal's structure and ground state.", "Another structure of this formula, one from the Materials Project in space group Pnma, lies 77 meV per atom below the crystal."]}, "run_times": {"this_property": ["HSE06 single point with band energies (10 atoms, 4×4×4 k-mesh, bands at 3 k-points): 69 s on 16 vCPUs (Intel Xeon).", "HSE06 single point, 2 runs (10 atoms): 20 s (16 k-points) and 33 s (4×4×4 k-mesh) on 16 vCPUs (Intel Xeon).", "HSE06+SOC single point (10 atoms, 16 k-points): 78 s on 16 vCPUs (Intel Xeon).", "Together these used 53 vCPU-minutes."]}}